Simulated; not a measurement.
{"formula": "Rb2Ag2USe4", "space_group": "C2/m", "property": "band gap", "method": {"name": "HSE06, without phonons or spin–orbit coupling", "program": "dft", "known_error": "We have no test on such magnets, and in our tests on four magnetic dioxides of actinides HSE06 missed the measured gap by 0.3 eV on average."}, "notes": ["Whether the gap is direct is judged in the zone of the magnetic cell, which is twice as large as the crystal's primitive cell and folds its bands.", "HSE06 with spin–orbit coupling isn't set up here for magnets.", "Spin–orbit coupling, which is left out, splits a partly filled f shell, and may change this gap markedly.", "The remaining notes are on the crystal's structure and ground state.", "A partly filled 5f shell has several states in r²SCAN, and a calculation can end in one that is up to 0.1 eV per atom above the lowest, with another gap and another ranking of the magnetic orders.", "The ground state's moments on uranium are the spins alone, without the orbital moments that spin–orbit coupling brings. The real moments on uranium, and their order, may be quite different, or they may vanish.", "r²SCAN puts the filled 5f levels of uranium too high and the empty ones too low, so the real gap may be much wider than r²SCAN's.", "r²SCAN+rVV10 can choose the wrong magnetic order, or give one to a crystal that really has none."], "structure": {"cell": {"a": 15.422, "b": 4.264, "c": 8.097, "beta": 109.81}, "sites": [["Rb", "4i", 0.1341, 0, 0.5705], ["Ag", "4i", 0.3177, 0, 0.0165], ["U", "2a", 0, 0, 0], ["Se", "4i", 0.1923, 0, 0.1928], ["Se", "4i", 0.4889, 0, 0.2348]], "relaxed_in": "r²SCAN+rVV10", "starting_structure": "a calculated one from the Alexandria database"}, "values": {"band_gap_eV": 1.95, "gap_type": "indirect", "least_direct_gap_eV": 2.09, "band_gap_with_spin_orbit_eV": null}, "ground_state": {"method": "r²SCAN+rVV10", "program": "dft", "energy_above_hull_meV_per_atom": 0, "band_gap_eV": 0.67, "magnetic_order": "antiferromagnetic"}, "run_times": {"this_property": ["HSE06 single point with band energies, 2 runs (18 atoms, 24 k-points, bands at 5 k-points, spin-polarised): 15 min to 1.9 h each on 32 vCPUs (Intel Xeon).", "PBEsol+U single point, 2 runs (18 atoms, 5 k-points, spin-polarised): 17 s to 3.5 min each on 4 vCPUs (Intel Xeon).", "PBEsol+U search for the lowest filling of the orbitals (18 atoms, 5 k-points, spin-polarised, light settings): 7.8 min on 4 vCPUs (Intel Xeon).", "Together these used 69 vCPU-hours."]}}